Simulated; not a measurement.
{"formula": "La2Mn2O3Se2", "space_group": "I4/mmm", "property": "electric field gradients and quadrupole couplings", "method": {"name": "r²SCAN", "program": "dft", "known_error": "In our tests on 74 crystals, none a known magnet or with a U, 83 quadrupole couplings lay typically 10% from the measured ones, but small ones can be far off, and in four salts with nearly degenerate d orbitals Fe's Mössbauer splittings were mostly 1.6 to 3 times too large."}, "notes": ["The gradients are for atoms at rest. Vzz is the tensor's principal value of largest size. A coupling is the size of eQVzz/h, for the isotope's tabulated quadrupole moment Q (Stone, IAEA, INDC(NDS)-0833, 2021). A site's number counts its element's sites in the structure's order.", "The gradients are those of the magnetic state, whose order, uneven filling of the orbitals or slight distortion can give a site a gradient or an asymmetry that the structure's symmetry forbids. Where it makes a site's atoms differ, the largest is given. An NQR line leaves out the hyperfine field of that order, which would split it.", "The remaining notes are on the crystal's structure and ground state.", "r²SCAN can choose the wrong magnetic order, or give one to a crystal that really has none."], "caution": "The crystal's structure or ground state is in some doubt; see the notes after the results.", "structure": {"cell": {"a": 4.11, "c": 19.157}, "sites": [["La", "4e", 0, 0, 0.1867], ["Mn", "4c", 0, 0.5, 0], ["O", "2a", 0, 0, 0], ["O", "4d", 0, 0.5, 0.25], ["Se", "4e", 0, 0, 0.4011]], "relaxed_in": "r²SCAN", "starting_structure": "a calculated one from the Materials Project"}, "values": {"sites": {"La": {"Vzz_1e21_V_per_m2": 10.2, "asymmetry": 0.0, "isotope": "139La", "quadrupole_coupling_size_MHz": 50.6, "highest_NQR_line_MHz": 10.8}, "Mn": {"Vzz_1e21_V_per_m2": -8.14, "asymmetry": 0.02, "Vzz_axis": "at right angles to c (towards a neighbouring O)", "isotope": "55Mn", "quadrupole_coupling_size_MHz": 64.9, "highest_NQR_line_MHz": 19.5}, "O1": {"Vzz_1e21_V_per_m2": -4.82, "asymmetry": 0.0, "isotope": "17O", "quadrupole_coupling_size_MHz": 2.98, "highest_NQR_line_MHz": 0.895}, "O2": {"Vzz_1e21_V_per_m2": 0.5, "asymmetry": 0.0, "isotope": "17O", "quadrupole_coupling_size_MHz": 0.312, "highest_NQR_line_MHz": 0.094}, "Se": {"Vzz_1e21_V_per_m2": 1.47, "asymmetry": 0.0}}}, "ground_state": {"method": "r²SCAN", "program": "dft", "energy_above_hull_meV_per_atom": 0, "magnetic_order": "antiferromagnetic"}, "notes_on_the_results": {"notes": ["By Löwdin's projections, Mn's d orbitals hold 5.35 electrons, and dxy + dx²−y² − (dxz + dyz)/2 − dz² is −0.01, with z along the axis of Vzz. These counts move charge from anions to cations, so they compare only between sites with like neighbours, and to about 0.03 electron. A positive imbalance makes Vzz more positive, but uneven p orbitals, which aren't counted, often outweigh it.", "The remaining notes are on the crystal's structure and ground state.", "Without a U, the gap in r²SCAN of a compound with moments on an open d shell can be several times too narrow."]}, "run_times": {"this_property": ["r²SCAN single point with electric field gradients (18 atoms, 128 k-points, spin-polarised): 11 s on 16 vCPUs (AMD EPYC).", "r²SCAN single point (18 atoms, 128 k-points, spin-polarised): 24 s on 16 vCPUs (AMD EPYC).", "Together these used 9.3 vCPU-minutes."]}}